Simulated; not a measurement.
{"material": "amorphous SiO₂/largely crystalline HfO₂ with an oxide layer of 50% Sm and 50% Ti", "family": "dipole layers between amorphous silica and largely crystalline hafnia", "design": {"dopant": "Ti", "codopant": "Sm", "share": 50}, "added_cations_1e14_per_cm2": {"Sm": 3.63, "Ti": 3.63}, "method": "Learned potentials made this structure. NEP89 quenched the two films, and PET-MAD relaxed them, and then, with every mass set to 25 u, melted the middle of the stack at 5000 K, held it at 3200 K for 4.5 ps, cooled it to 1400 K in 9 ps and then to 100 K, and relaxed it. r²SCAN in our DFT code at 500 eV (PAW, Γ point, dipole correction) then relaxed it for up to 12 steps, towards 0.12 eV/Å. Atoms tagged 0 stayed where the potentials put them, and those tagged 2 moved as one body. The undoped stacks' and crystalline oxides' values were calculated beforehand in our DFT code, with the same PAW files. A threshold shift is the vacuum step of a blank, which is the same stack with a layer of HfO₂, less this stack's. The learned potential is poor for open 4f shells, so it melted Y in place of Sm, and only the DFT relaxation tells the two apart. There Sm is trivalent, with its 4f electrons held in the core, so their levels are left out of the gap.", "check_against_measurements": "This method missed its check: for six elements, differences between mean shifts were 0.32 V off, where 0.25 was allowed and predicting no change gives 0.44. That supports a large change's direction, and not its size. The other quantities are unchecked. No measured shift was compared for Sm. Measured with Ti alone, in other stacks: about +0.25 V for 1 nm of its oxide (Maeng et al., Applied Physics Letters 96, 082905, 2010).", "limits": "There is no silicon channel, gate metal or fixed charge, and the layer was put at the interface by hand. The potentials have no explicit long-range electrostatics. PET-MAD's energies favour large dipoles more than r²SCAN's do, so it probably exaggerates differences between layers. The slab's free faces can set its gap. The melt's height is fixed by an assumed volume for each oxide, which the added thickness mostly repeats.", "note": "This is one small glass. Its step scatters from glass to glass by 0.6 to 1.2 V, depending on the layer, so only the mean of many is a prediction. A state's shares are as our DFT code divides it among the atoms, and another division would give other shares.", "caution": "Some of these results are doubtful; see the notes after them.", "zero_of_the_shifts": "The blank only adds HfO₂ to HfO₂, which should shift nothing, yet its vacuum step lies 0.26 ± 0.05 V from that of the stack with no layer, for an unknown cause. So the zero of these shifts is unsure by about that much, and those from the blank were mostly more negative than the measured ones. This layer's mean shift is negative from the blank and positive from the stack with no layer, so the calculation doesn't show which way it moves a threshold.", "threshold_shift_of_all_cells_V": {"mean": -0.202, "standard_error": 0.065, "cells": 126, "mean_from_the_stack_with_no_layer": 0.062}, "r2SCAN": {"vacuum_step_hafnia_less_silica_eV": -1.929, "slab_gap_eV": 3.361, "highest_filled_state_shares": {"O": 0.95, "Si": 0.03, "Hf": 0.0, "Ti": 0.01, "Sm": 0.01}, "lowest_empty_state_shares": {"O": 0.2, "Si": 0.01, "Hf": 0.04, "Ti": 0.75, "Sm": 0.01}, "threshold_shift_V": 0.088, "largest_force_left_eV_per_angstrom": 0.061, "dopants": {"Sm": {"effective_coordination_number": 5.2, "oxygen_bond_angstrom": 2.334, "share_of_its_oxygens_on_Si": 0.44, "share_of_its_oxygens_on_Hf": 0.5}, "Ti": {"effective_coordination_number": 4.55, "oxygen_bond_angstrom": 1.878, "share_of_its_oxygens_on_Si": 0.19, "share_of_its_oxygens_on_Hf": 0.62}}, "Si_O_Si_bridges": 41, "oxygens_on_one_Si": 13, "O_O_bonds": 0}, "structure_from_the_learned_potentials": {"cell_angstrom": [10.5, 10.5, 29.0], "elements": "O Si O Si O O Si Si O Si O Si O O O O Si O O O O Si Si O O O Si O O O O O Si O O O O Si O O O O Si O O Si Si Si O O O Si O O Si O O O O O O Si Si O O O O O Si Si Si Si O Hf O O Hf O O O Hf Hf O O O Hf O Hf O Hf O O Hf O O O O Hf O O O O O Hf Hf O O Hf Hf O O Hf Hf O Hf O O Hf O O O O O O O O Hf O Hf O Hf O O O O O O Hf O O O Hf Hf Hf O O Ti O O O Ti O O Ti O O Sm Ti O O Sm O O Sm O Sm", "tags": "0011100001111100010101111001100101010111011010111111001101100000000000111122222221121211112122221211111121212222222221211112222111221212111121111111111111111111111111", "positions_angstrom": [[10.264, 2.8, 5.307], [2.263, 7.018, 6.851], [2.618, 2.848, 10.671], [5.297, 1.772, 13.991], [3.173, 6.769, 11.082], [3.798, 2.827, 8.096], [10.419, 5.594, 7.347], [8.931, 3.667, 5.815], [3.517, 6.931, 5.848], [6.77, 10.109, 12.174], [5.15, 3.351, 10.574], [3.9, 2.547, 9.765], [6.892, 7.922, 15.911], [3.986, 8.872, 9.714], [2.628, 7.058, 8.432], [5.298, 7.05, 7.672], [6.586, 6.3, 8.264], [7.408, 2.68, 11.705], [7.691, 7.498, 8.329], [9.025, 4.541, 11.014], [1.378, 5.684, 6.668], [8.951, 2.932, 11.233], [7.167, 1.576, 16.536], [9.132, 2.338, 9.731], [0.548, 0.246, 10.969], [4.754, 1.205, 6.155], [3.985, 2.627, 6.492], [6.107, 9.733, 10.765], [10.082, 2.398, 12.248], [5.816, 10.239, 8.125], [1.142, 0.468, 5.937], [5.901, 0.783, 12.912], [9.658, 3.0, 8.377], [1.114, 10.425, 16.238], [2.437, 2.69, 5.943], [0.212, 3.213, 17.081], [10.167, 6.987, 8.123], [7.84, 5.629, 10.873], [1.571, 5.167, 12.734], [1.912, 2.782, 19.29], [7.506, 3.908, 5.029], [1.405, 8.384, 10.344], [5.051, 10.083, 9.6], [3.308, 9.922, 7.247], [8.693, 6.974, 10.633], [5.055, 7.336, 6.085], [0.509, 9.629, 9.822], [9.056, 7.637, 9.163], [6.701, 5.589, 9.696], [3.607, 4.43, 15.215], [9.481, 9.126, 9.546], [2.849, 6.106, 12.524], [1.452, 8.335, 6.343], [1.031, 9.946, 8.343], [2.814, 7.776, 9.871], [4.306, 0.974, 9.896], [5.306, 8.948, 5.861], [3.065, 7.105, 13.824], [8.245, 0.129, 11.848], [5.923, 6.235, 5.219], [10.247, 4.506, 8.529], [1.723, 9.815, 6.922], [6.281, 4.722, 5.79], [6.855, 5.044, 7.28], [4.933, 3.802, 5.862], [8.547, 2.899, 7.198], [9.44, 5.187, 6.125], [0.447, 2.175, 7.792], [0.943, 2.064, 6.222], [4.836, 10.209, 6.819], [4.718, 4.759, 14.128], [6.144, 3.686, 11.789], [9.502, 8.526, 16.639], [0.509, 9.103, 17.866], [0.644, 6.333, 23.907], [0.639, 8.774, 23.969], [9.394, 2.387, 23.546], [2.39, 6.382, 21.949], [4.139, 6.332, 23.906], [2.391, 1.134, 21.965], [2.39, 7.628, 23.538], [3.756, 3.638, 18.368], [1.981, 7.872, 17.139], [9.39, 9.107, 22.156], [6.638, 7.118, 18.247], [5.893, 2.386, 23.546], [0.637, 5.19, 20.315], [5.818, 0.75, 19.613], [0.673, 0.1, 20.306], [2.349, 6.426, 19.747], [5.887, 6.386, 21.948], [4.36, 2.192, 19.637], [0.643, 4.969, 22.43], [2.391, 3.852, 22.149], [7.642, 8.775, 23.971], [0.641, 3.531, 23.965], [5.722, 9.682, 18.275], [9.391, 7.63, 23.539], [7.65, 0.146, 20.267], [4.028, 5.012, 20.275], [9.42, 0.533, 14.348], [10.038, 8.972, 12.999], [4.165, 10.295, 20.39], [9.433, 6.556, 19.809], [4.141, 10.221, 22.447], [9.632, 2.896, 19.606], [9.394, 6.382, 21.952], [2.792, 0.971, 15.709], [7.642, 10.222, 22.449], [5.892, 3.857, 22.152], [7.642, 1.089, 23.924], [2.392, 2.384, 23.547], [0.641, 10.221, 22.447], [9.395, 3.852, 22.147], [7.644, 4.969, 22.428], [0.644, 1.087, 23.923], [4.139, 8.773, 23.967], [9.427, 0.983, 19.813], [4.142, 1.087, 23.922], [9.728, 5.348, 18.197], [5.358, 4.919, 18.009], [7.673, 5.213, 16.344], [2.288, 5.133, 18.127], [5.892, 9.111, 22.159], [7.645, 3.532, 23.961], [5.892, 1.138, 21.965], [5.89, 7.629, 23.538], [3.4, 2.219, 17.052], [7.593, 8.853, 17.627], [5.938, 1.796, 15.46], [4.141, 4.968, 22.43], [2.39, 9.107, 22.156], [7.633, 5.542, 20.274], [9.392, 1.133, 21.966], [8.871, 8.345, 19.133], [7.639, 6.334, 23.902], [8.432, 2.565, 16.171], [2.573, 0.94, 19.857], [9.847, 0.447, 17.952], [2.475, 10.094, 18.366], [4.14, 3.53, 23.963], [10.219, 1.395, 15.947], [3.877, 8.738, 17.641], [5.728, 6.09, 19.72], [3.7, 1.622, 13.973], [7.653, 0.02, 16.34], [0.449, 3.829, 18.835], [1.248, 2.041, 14.768], [4.061, 7.455, 19.333], [4.38, 7.128, 16.467], [9.406, 4.575, 16.504], [6.67, 1.783, 18.065], [0.795, 7.672, 19.503], [6.199, 6.14, 16.613], [6.74, 8.909, 13.279], [5.588, 3.358, 13.428], [4.993, 8.125, 14.54], [9.923, 0.137, 12.486], [5.737, 5.878, 14.651], [4.126, 5.056, 12.653], [8.654, 8.955, 14.644], [6.783, 5.177, 12.052], [3.995, 9.763, 15.792], [2.178, 6.078, 15.827], [0.014, 5.485, 15.529], [1.697, 3.03, 12.627]]}, "structure_after_r2SCAN": {"cell_angstrom": [10.5, 10.5, 29.0], "elements": "O Si O Si O O Si Si O Si O Si O O O O Si O O O O Si Si O O O Si O O O O O Si O O O O Si O O O O Si O O Si Si Si O O O Si O O Si O O O O O O Si Si O O O O O Si Si Si Si O Hf O O Hf O O O Hf Hf O O O Hf O Hf O Hf O O Hf O O O O Hf O O O O O Hf Hf O O Hf Hf O O Hf Hf O Hf O O Hf O O O O O O O O Hf O Hf O Hf O O O O O O Hf O O O Hf Hf Hf O O Ti O O O Ti O O Ti O O Sm Ti O O Sm O O Sm O Sm", "tags": "0011100001111100010101111001100101010111011010111111001101100000000000111122222221121211112122221211111121212222222221211112222111221212111121111111111111111111111111", "positions_angstrom": [[10.264, 2.8, 5.307], [2.263, 7.018, 6.851], [2.617, 2.838, 10.599], [5.23, 1.621, 13.861], [3.142, 6.7, 11.002], [3.798, 2.827, 8.096], [10.419, 5.594, 7.347], [8.931, 3.667, 5.815], [3.517, 6.931, 5.848], [6.825, 10.011, 12.074], [5.159, 3.341, 10.488], [3.907, 2.523, 9.727], [6.868, 7.653, 15.748], [3.983, 8.869, 9.733], [2.628, 7.058, 8.432], [5.298, 7.05, 7.672], [6.586, 6.3, 8.264], [7.377, 2.609, 11.669], [7.691, 7.498, 8.329], [8.99, 4.495, 11.016], [1.378, 5.684, 6.668], [8.921, 2.882, 11.22], [7.076, 1.35, 16.388], [9.133, 2.314, 9.718], [0.585, 0.3, 10.922], [4.754, 1.205, 6.155], [3.985, 2.627, 6.492], [6.164, 9.663, 10.666], [10.014, 2.346, 12.264], [5.816, 10.239, 8.125], [1.142, 0.468, 5.937], [5.901, 0.63, 12.829], [9.658, 3.0, 8.377], [1.02, 10.182, 16.061], [2.437, 2.69, 5.943], [0.11, 3.053, 16.87], [10.167, 6.987, 8.123], [7.819, 5.592, 10.863], [1.43, 5.185, 12.711], [1.791, 2.589, 19.098], [7.506, 3.908, 5.029], [1.421, 8.405, 10.361], [5.055, 10.069, 9.581], [3.308, 9.922, 7.247], [8.689, 6.932, 10.632], [5.055, 7.336, 6.085], [0.52, 9.635, 9.82], [9.058, 7.624, 9.169], [6.684, 5.585, 9.694], [3.417, 4.207, 15.007], [9.499, 9.103, 9.573], [2.745, 6.045, 12.414], [1.452, 8.335, 6.343], [1.031, 9.946, 8.343], [2.807, 7.781, 9.852], [4.324, 0.957, 9.912], [5.306, 8.948, 5.861], [2.99, 7.036, 13.698], [8.285, 0.067, 11.76], [5.923, 6.235, 5.219], [10.247, 4.506, 8.529], [1.723, 9.815, 6.922], [6.281, 4.722, 5.79], [6.855, 5.044, 7.28], [4.933, 3.802, 5.862], [8.547, 2.899, 7.198], [9.44, 5.187, 6.125], [0.447, 2.175, 7.792], [0.943, 2.064, 6.222], [4.836, 10.209, 6.819], [4.565, 4.581, 13.98], [6.129, 3.623, 11.72], [9.457, 8.294, 16.567], [0.441, 8.938, 17.785], [0.524, 6.108, 23.699], [0.519, 8.549, 23.761], [9.273, 2.161, 23.338], [2.269, 6.157, 21.741], [4.019, 6.106, 23.698], [2.27, 0.909, 21.757], [2.27, 7.403, 23.33], [3.626, 3.446, 18.193], [1.904, 7.658, 17.092], [9.27, 8.882, 21.948], [6.53, 6.896, 18.085], [5.772, 2.161, 23.338], [0.516, 4.974, 20.108], [5.705, 0.538, 19.43], [0.548, -0.134, 20.076], [2.224, 6.226, 19.528], [5.767, 6.161, 21.74], [4.238, 1.979, 19.445], [0.523, 4.744, 22.223], [2.27, 3.627, 21.941], [7.521, 8.55, 23.763], [0.521, 3.306, 23.757], [5.635, 9.459, 18.119], [9.27, 7.405, 23.331], [7.533, -0.065, 20.08], [3.89, 4.785, 20.075], [9.318, 0.332, 14.256], [10.232, 8.92, 12.828], [4.039, 10.079, 20.187], [9.299, 6.337, 19.618], [4.021, 9.996, 22.239], [9.51, 2.691, 19.383], [9.273, 6.157, 21.744], [2.707, 0.747, 15.56], [7.522, 9.997, 22.241], [5.772, 3.632, 21.944], [7.522, 0.864, 23.716], [2.271, 2.159, 23.339], [0.521, 9.996, 22.24], [9.274, 3.627, 21.939], [7.524, 4.744, 22.22], [0.524, 0.862, 23.715], [4.019, 8.548, 23.759], [9.296, 0.789, 19.62], [4.022, 0.862, 23.714], [9.605, 5.157, 17.985], [5.221, 4.712, 17.818], [7.485, 4.903, 16.175], [2.154, 4.929, 17.928], [5.772, 8.886, 21.951], [7.524, 3.306, 23.754], [5.771, 0.913, 21.757], [5.77, 7.404, 23.33], [3.293, 2.027, 16.877], [7.503, 8.621, 17.464], [5.85, 1.654, 15.333], [4.02, 4.743, 22.222], [2.27, 8.882, 21.948], [7.513, 5.29, 20.083], [9.272, 0.908, 21.758], [8.712, 8.131, 19.025], [7.519, 6.109, 23.694], [8.344, 2.322, 16.028], [2.464, 0.76, 19.667], [9.744, 0.25, 17.774], [2.394, 9.949, 18.16], [4.02, 3.304, 23.755], [10.147, 1.192, 15.82], [3.8, 8.536, 17.512], [5.609, 5.852, 19.521], [3.642, 1.422, 13.83], [7.52, -0.212, 16.198], [0.331, 3.638, 18.627], [1.176, 1.806, 14.641], [3.96, 7.236, 19.186], [4.312, 6.965, 16.327], [9.227, 4.354, 16.311], [6.583, 1.578, 17.917], [0.655, 7.467, 19.376], [6.076, 5.95, 16.44], [6.817, 8.758, 13.105], [5.471, 3.222, 13.297], [4.959, 8.034, 14.348], [9.956, 0.098, 12.429], [5.584, 5.682, 14.515], [3.959, 4.91, 12.522], [8.747, 8.63, 14.455], [6.748, 5.112, 12.032], [3.923, 9.583, 15.684], [1.958, 5.914, 15.607], [-0.26, 5.311, 15.282], [1.704, 2.97, 12.591]]}, "notes_on_the_results": {"known_limit": "Where our DFT code holds a lanthanide's 4f shell in the core, it uses pslibrary's PAW files with an added f projector. That projector was set by agreement with VASP, so a repeat in VASP isn't wholly independent. "}, "run_times": ["melt and quench of 2 cells with the learned potential PET-MAD, 64 runs (166 atoms): 2,433 to 7,972 s each on 4 vCPUs (AMD EPYC, Intel Xeon).", "r²SCAN relaxation in our DFT code, 128 runs (166 atoms): 126 to 1,040 s each on 16 vCPUs (AMD EPYC, Intel Xeon).", "HSE06 single point in our DFT code, 4 runs (166 atoms): 474 to 921 s each on 16 vCPUs (AMD EPYC)."]}